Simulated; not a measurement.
{"formula": "ZrPtIn5", "space_group": "P4/mmm", "property": "orbital make-up of the electronic states", "method": {"name": "r²SCAN, with Löwdin's projections of the states", "program": "our DFT code", "known_error": "In our tests on 61 crystals, our DFT code and VASP agreed within 0.05 eV on a centre and 1 point on a share nine times in ten, but another choice of orbitals often changes a share by 10 to 60% of itself, and typically moves a centre by 0.1 eV, or by 0.3 for an early metal's d and 0.7 for a metal's p."}, "notes": ["Our DFT code projects the states on free atoms' orbitals, made orthogonal by Löwdin's method, and our own script averages over energy, so counts and shares are approximate.", "A shell's centre is the mean energy of the middle 80% of its filled states, over all its element's atoms, and its marks are the means around their 10% and 90% points. Its count includes its share of the bonds, so a formally empty shell has one too.", "Energies are from the Fermi level, and states are counted down to −12 eV, or −17 for Zr 4d, In 5s and In 5p. A shell may have gaps between its marks, so its centre is a mean and needn't be a level. Weight in a distant band can pull a mark far out, and the centre too.", "Densities of states are of both spins, and are converged to about 5%, except beside narrow peaks and in dips. Those at the Fermi level are averaged over about 0.1 eV, so beside a steep edge they take in its tail.", "The rest of the states lies in shells that aren't named, such as most elements' outer s, or in no orbital, as between the atoms. Most metals' empty p shells aren't projected on, so their neighbours' counts and shares take in part of that weight.", "These states are calculated without spin–orbit coupling, which would split In 5p and Pt 5d."], "values": {"filled_shells": {"Zr 4d": {"electrons_per_atom": 3.2, "centre_eV": -2.35, "lower_mark_eV": -5.9, "upper_mark_eV": -0.4}, "Pt 5d": {"electrons_per_atom": 9.0, "centre_eV": -4.1, "lower_mark_eV": -5.6, "upper_mark_eV": -2.5}, "In 5s": {"electrons_per_atom": 1.1, "centre_eV": -6.34, "lower_mark_eV": -9.4, "upper_mark_eV": -2.1}, "In 5p": {"electrons_per_atom": 2.0, "centre_eV": -3.99, "lower_mark_eV": -8.2, "upper_mark_eV": -1.0}}, "states_at_the_fermi_level_per_eV_per_atom": 0.4, "mean_states_per_eV_per_atom_in_ranges_from_the_fermi_level": {"−1.5 to 0 eV": 0.34, "−0.3 to 0 eV": 0.39, "0 to 0.3 eV": 0.39, "0 to 1.5 eV": 0.65}, "shares_at_the_fermi_level_percent": {"In 5p": 38, "Zr 4d": 33, "In 5s": 17, "Pt 5d": 6, "the rest": 6}, "states_at_the_fermi_level_per_eV_per_atom_of_its_element": {"Zr 4d": 0.91, "Pt 5d": 0.17, "In 5s": 0.094, "In 5p": 0.21}}, "structure": {"cell": {"a": 4.638, "c": 7.227}, "sites": [["Zr", "1a", 0, 0, 0], ["Pt", "1b", 0, 0, 0.5], ["In", "1c", 0.5, 0.5, 0], ["In", "4i", 0, 0.5, 0.2896]], "relaxed_in": "r²SCAN", "starting_structure": "a calculated one from the Alexandria database"}, "ground_state": {"method": "r²SCAN", "program": "our DFT code", "energy_above_hull_meV_per_atom": 85, "magnetic_order": "none"}, "notes_on_the_results": {"notes": ["Within 1.5 eV of the Fermi level the density of states, per eV and atom and averaged over about 0.1 eV, is highest (0.96) at +0.90 eV. It stays above half of that from +0.38 to +1.18 eV. Within 1.5 eV of the Fermi level it is lowest (0.27) at −0.70 eV."]}, "run_times": {"this_property": ["Our DFT code, r²SCAN single point with density of states (7 atoms, 320 k-points, 1,764-point k-mesh for the density of states): 21 s on 4 vCPUs (AMD EPYC)."]}}